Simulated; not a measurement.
{"formula": "Ba2AuSe", "space_group": "Cmcm", "property": "Bader charges", "method": {"name": "r²SCAN+rVV10, with Bader's analysis of the density", "program": "our DFT code", "known_error": "In our tests on over 100 crystals, our DFT code's and VASP's mean charges of an element differed by 0.01 e in the median, and by about 0.3 e at most, in perchlorates, where our DFT code's match a calculation with all the electrons."}, "notes": ["Sites are numbered by element in the order of the structure's list, and are given only where an element's atoms differ by 0.05 e or more.", "A Bader charge is not an oxidation state: in a salt it's usually smaller, and in an alloy it also counts how the atoms share the space.", "Our own script averages the atoms' charges, and gives any maximum of the density on a bond between two like atoms of a non-metal or metalloid to those atoms.", "Electrons between the atoms, as in an electride, count as an atom's unless the density has a maximum there.", "The values leave out spin–orbit coupling."], "values": {"mean_charges_e": {"Ba": 1.32, "Au": -1.2, "Se": -1.45}, "charges_of_unlike_sites_e": {"Ba1": 1.24, "Ba2": 1.4}, "mean_basin_volumes_Å3": {"Ba": 29.4, "Au": 38.0, "Se": 42.6}}, "structure": {"cell": {"a": 4.559, "b": 25.678, "c": 4.761}, "sites": [["Ba", "4c", 0, 0.0632, 0.25], ["Ba", "4c", 0, 0.3157, 0.25], ["Au", "4c", 0, 0.4629, 0.25], ["Se", "4c", 0, 0.1891, 0.25]], "relaxed_in": "r²SCAN+rVV10", "starting_structure": "a calculated one from the Alexandria database"}, "ground_state": {"method": "r²SCAN+rVV10", "program": "our DFT code", "energy_above_hull_meV_per_atom": 56, "magnetic_order": "none"}, "run_times": {"this_property": ["Our DFT code, r²SCAN+rVV10 single point with Bader charges (8 atoms, 432 k-points): 15 s on 16 vCPUs (AMD EPYC)."]}}